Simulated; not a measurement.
{"formula": "YZrRu6B4", "space_group": "Pmmm", "property": "plasma frequency and Fermi velocity", "method": {"name": "r²SCAN", "program": "The DFT code and BoltzTraP2 26.3.1", "known_error": "In our tests on 28 metals, its plasma frequencies missed the measured ones by 13% in the median and were mostly too high, most of all in the magnets Fe and FeSn, at 1.7 and 2.6 times the measured."}, "notes": ["BoltzTraP2 interpolated the bands from 1539 irreducible k-points. The sums over the Fermi surface are at 300 K, without spin–orbit coupling. The plasma frequency is Drude's, unscreened. All electrons are taken to have one mean free path λ, which isn't calculated. Correlations that make electrons heavier are left out.", "These are the figures of the magnetic order that is given, and can change much with that order."], "caution": "The crystal's structure or ground state is in some doubt; see the notes after the results.", "values": {"plasma_frequency_eV": 4.21, "rms_fermi_velocity_1e5_m_per_s": 3.43, "resistivity_times_mean_free_path_1e-16_ohm_m2": 11.2, "lowest_plasma_frequency_eV": 3.33, "highest_plasma_frequency_eV": 5.56, "resistivity_times_mean_free_path_along_best_axis_1e-16_ohm_m2": 7.08, "resistivity_times_mean_free_path_along_worst_axis_1e-16_ohm_m2": 15.9, "spin_polarisation_of_current_percent": 2}, "structure": {"cell": {"a": 2.998, "b": 5.459, "c": 9.403}, "sites": [["Y", "1a", 0, 0, 0], ["Zr", "1g", 0, 0.5, 0.5], ["Ru", "1d", 0.5, 0, 0.5], ["Ru", "1f", 0.5, 0.5, 0], ["Ru", "4v", 0.5, 0.258, 0.2584], ["B", "2q", 0, 0, 0.3311], ["B", "2r", 0, 0.5, 0.1657]], "relaxed_in": "r²SCAN", "starting_structure": "a calculated one, made by putting other elements into a structure from the Materials Project or the Crystallography Open Database and relaxing it with the learned potential PET-OMat"}, "ground_state": {"method": "r²SCAN", "program": "dft", "energy_above_hull_meV_per_atom": 31, "magnetic_order": "ferromagnetic"}, "notes_on_the_results": {"notes": ["The plasma frequency is 5.56 eV along a, 3.34 along b and 3.33 along c, with a root mean square of 4.21.", "The resistivity times λ is 7.08 × 10⁻¹⁶ Ω m² along a, 15.9 along c and 15.9 along b, with a harmonic mean of 11.2.", "The mean plasma frequency is 3.01 eV for the majority spin and 2.94 eV for the minority spin, which add in squares. In these sums the two spins have 0.38 and 0.36 states per eV and atom, with root-mean-square velocities of 3.42 and 3.45 × 10⁵ m/s. With one relaxation time, the current's spin polarisation is 2%, in favour of the majority spin.", "The remaining notes are on the crystal's structure and ground state.", "DFT often gives a metal weak moments that the real one lacks, so this one's may not be real."]}, "run_times": {"this_property": ["r²SCAN single point with band energies, 9 runs (12 atoms, 560 k-points, spin-polarised): from 26 s (bands at 231 k-points) to 44 s (bands at 572 k-points) on 16 vCPUs (AMD EPYC), summing to 5.5 min.", "BoltzTraP2, band interpolation and Boltzmann transport, 4 runs (12 atoms, 16 bands): from 5 s (99 irreducible k-points) to 17 s (1,539 irreducible k-points) on 4 vCPUs (AMD EPYC), summing to 37 s.", "Together these used 90 vCPU-minutes."]}}